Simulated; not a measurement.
{"formula": "RhIrO4", "space_group": "Cmmm", "property": "magnetic ordering temperature, exchange couplings and magnons", "method": {"name": "r²SCAN linear response, with a classical Monte Carlo", "program": "The DFT code and UppASD 6.0.2"}, "notes": ["These values belong to the calculated collinear order, which may well not be the real one, and another order would have others.", "The spins are turned slightly, with all the electrons free to relax, and the energy is mapped on E = −Σ J e·e over pairs of unit vectors, so a positive J favours parallel spins.", "The Curie–Weiss temperature is much rougher than an ordering temperature, and can have the wrong sign where couplings compete.", "A coupling's neighbours are the number of such pairs that an atom of its first site has, on average.", "The values leave out spin–orbit coupling.", "The remaining notes are on the crystal's structure and ground state.", "Without a U, r²SCAN can turn an insulating oxide or halide with moments into a metal.", "r²SCAN can give a metal moments that are too large, or that the real one lacks, and can choose the wrong order."], "caution": "Some of these results are doubtful; see the notes after them.", "structure": {"cell": {"a": 6.321, "b": 6.378, "c": 3.128}, "sites": [["Rh", "2a", 0, 0, 0], ["Ir", "2c", 0.5, 0, 0.5], ["O", "4h", 0.1957, 0, 0.5], ["O", "4i", 0, 0.31, 0]], "relaxed_in": "r²SCAN", "starting_structure": "a calculated one from the Open Quantum Materials Database"}, "values": {"neel_temperature_K": 37, "mean_field_temperature_K": 43, "curie_weiss_temperature_K": 13, "model_keeps_the_order": true, "magnon_bandwidth_meV": 80, "fastest_magnon_speed_km_per_s": 18, "slowest_magnon_speed_km_per_s": 14, "mean_spins_with_what_they_induce_μB": {"Ir": 0.48}, "chief_couplings": [{"pair": "Ir–Ir", "distance_Å": 3.13, "neighbours": 2, "spins": "opposed", "J_meV": 0.51}, {"pair": "Ir–Ir", "distance_Å": 4.49, "neighbours": 4, "spins": "parallel", "J_meV": 0.89}, {"pair": "Ir–Ir", "distance_Å": 5.47, "neighbours": 8, "spins": "opposed", "J_meV": -0.13}, {"pair": "Ir–Ir", "distance_Å": 6.26, "neighbours": 2, "spins": "parallel", "J_meV": 0.98}, {"pair": "Ir–Ir", "distance_Å": 6.38, "neighbours": 2, "spins": "parallel", "J_meV": -0.4}, {"pair": "Ir–Ir", "distance_Å": 7.05, "neighbours": 4, "spins": "opposed", "J_meV": -0.56}, {"pair": "Ir–Ir", "distance_Å": 7.1, "neighbours": 4, "spins": "opposed", "J_meV": -0.29}]}, "ground_state": {"method": "r²SCAN", "program": "dft", "energy_above_hull_meV_per_atom": 0, "magnetic_order": "antiferromagnetic"}, "notes_on_the_results": {"notes": ["No d or f shell in it has a moment of over 0.25 μB, so the model takes the atoms with the largest moments for its spins. Such moments needn't act as rigid spins, so its temperatures may be far off.", "An oxide or a halide without a gap is often a false metal, whose couplings can be far from the real crystal's.", "In this calculation it is a metal.", "All of one atom's couplings add up to: Ir +11.0 meV. In such a sum each counts as positive where it favours this order. The model fades them out between 12 and 24 Å, and each sum is of the faded ones, though the chief couplings are given whole. In the model, parallel spins lie 3.8 meV per spin above this order, with the structure held.", "In the model this order is stable against every small turn, so no spiral, canting or other order lies lower.", "Moments this small change their size as they turn, which the model leaves out, so the temperatures may be wrong by a factor of two or more. Couplings that oppose this order cancel 32% of those that favour it. The Monte Carlo's figure is sensitive to errors in that share.", "The magnons are from linear spin-wave theory without anisotropy. The higher magnons would be broadened by the electrons' spin flips. The model holds these small moments at a fixed size, so its magnons may be far off.", "The response is on a k-mesh of 864 points, with a smearing of 0.1 eV.", "A metal's distant couplings converge slowly. In our test on 142 metals of up to 16 atoms, by the force theorem, a k-mesh 1.5 times as fine, with the couplings faded out by 36 Å, changed the mean-field temperature by a median 1%. It changed those stiffnesses and magnon speeds that we would give as values by a median 3%, and one in ten by over 14%, and it reversed the order's stability against small turns in 9 of the metals.", "The remaining notes are on the crystal's structure and ground state.", "Spin–orbit coupling takes the ground state's largest spin moment from 0.19 to 0.13 μB."]}, "run_times": {"this_property": ["r²SCAN single point (12 atoms, 108 k-points, spin-polarised, light settings): 12 s on 4 vCPUs (AMD EPYC).", "r²SCAN single point with exchange couplings (12 atoms, 864 k-points, spin-polarised): 16 min on 8 vCPUs (Intel Xeon).", "UppASD, classical Heisenberg Monte Carlo temperature scan with the model's ground state and spin waves (2 spins and 918 couplings per cell, supercells of some thousands of spins): 7.2 min on 2 vCPUs (Intel Xeon).", "Together these used 2.3 vCPU-hours."]}}